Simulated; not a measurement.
{"formula": "Sr2YSbO6", "space_group": "P2_1/c", "property": "point defect", "of": {"defect": "Y on Sb's site"}, "method": {"name": "r²SCAN supercell at one k-point, searched from several starting structures in PBEsol, corrected for its size, and set against HSE06's band edges", "program": "VASP 6.6.1, with our DFT code for the band edges and the permittivity, and pydefect 0.10.1 for the correction"}, "notes": ["Charges from +4 to −2 were calculated, in a supercell of 80 atoms whose images lie 11.6 Å apart. There, at one mean-value k-point, away from Γ, VASP relaxed 27 defect structures with PBEsol, and then, with r²SCAN, the best at each charge that the defect held. A relaxation stops, often at its first step in the second functional, once it is predicted to gain under 4 meV more in the first or 8 meV in the second, and that gain is counted. One that runs out of steps may have up to 50 meV left. The size correction (after Kumagai and Oba) uses a static permittivity of 15.4 to 17.5 by axis.", "This Y has no valence electron left to give once the defect's charge is −2, so at 0 the further holes are on the host's atoms. Only the nearest neighbours are listed, so longer bonds may be left out.", "The remaining notes are on the crystal's structure and ground state.", "The gap in r²SCAN is typically 20 to 30% too narrow, by our tests."], "caution": "Some of these results are doubtful; see the notes after them.", "values": {"stable_charges": null, "transition_levels": null, "formation_energy_with_fermi_level_at_valence_band_top_eV": null, "formation_energy_with_fermi_level_in_mid_gap_eV": null}, "structure": {"cell": {"a": 5.814, "b": 5.865, "c": 10.07, "beta": 125.03}, "sites": [["Sr", "4e", 0.2583, 0.0328, 0.7505], ["Y", "2a", 0, 0, 0], ["Sb", "2d", 0.5, 0, 0.5], ["O", "4e", 0.1893, 0.0201, 0.2651], ["O", "4e", 0.2683, 0.7008, 0.039], ["O", "4e", 0.3438, 0.228, 0.0414]], "relaxed_in": "r²SCAN", "starting_structure": "a calculated one from the Materials Project"}, "ground_state": {"method": "r²SCAN", "program": "our DFT code", "energy_above_hull_meV_per_atom": 0, "magnetic_order": "none"}, "notes_on_the_results": {"notes": ["The band edges are HSE06's, by our DFT code, 5.8 eV apart. Aligned by the mean electrostatic potential, HSE06's valence-band top lies 0.80 eV below r²SCAN's, and its conduction-band bottom 0.23 eV above r²SCAN's, whose gap is 4.74 eV with the supercell's settings. These values leave out spin–orbit coupling, which hardly changes the ground state's gap. Unless it is said below, a deep level stays put while those edges move, so its depth changes by that edge's shift.", "The defect's levels aren't settled, since at a charge of 0 a run didn't finish or didn't settle.", "The study goes on without counting those runs of the defect, so none of the numbers below is settled. As the Fermi level rises through the gap, the defect's charge goes from +1 to 0, then −1, then −2. (+1/0) lies 0.20 eV above the valence-band top and 5.58 eV below the conduction-band bottom. (0/−1) isn't settled: it comes out 1.21 eV above the valence-band top and 4.56 eV below the conduction-band bottom, but would move towards the trapped hole's level by as much as that one is too deep. The crossing (0/−2) doesn't depend on that, and lies 1.35 eV above the valence-band top. (−1/−2) lies 1.49 eV above the valence-band top and 4.28 eV below the conduction-band bottom: its hole traps itself on a single O (one with 3 Sr and 2 Y neighbours). That comes from the closed shell's own orbital, counted from the band edge, which avoids the self-interaction that spreads such a carrier. This level moves with that edge, so HSE06's shift is no part of its depth. At a charge of +1 the hole has a wide orbital made of the band's own states, so that hole's energy is counted from the valence-band top, and moves with it from r²SCAN to HSE06.", "At a charge of −2, it has 6 O at 2.21 Å, where Sb had 6 O at 1.99 Å. At a charge of 0, it has 6 O at 2.11 to 2.32 Å, where Sb had 6 O at 1.99 Å, and 2 O atoms have moved 0.8 to 1.0 Å off their sites, and two O have formed a bond of 1.50 Å. At a charge of +1, with one unpaired electron and 50% of the atoms' spin on four O, it has 6 O at 2.11 to 2.32 Å, where Sb had 6 O at 1.99 Å, and one O atom has moved 1.1 Å off its site, and two O have formed a bond of 1.48 Å. At a charge of −1 the defect has the trapped hole. 66% of its orbital is on one O, with 7% on another O and 7% on one Y nearby. The first O's 2 bonds to Y, of 2.10 to 2.20 Å, lengthen by between 0.09 and 0.13 Å, and its 3 bonds to Sr, of 2.42 to 2.94 Å, change by between −0.04 and +0.22 Å.", "Formation energy, not settled: 0.52 eV with the Fermi level in mid-gap (3.39 eV at the valence-band top and −5.26 eV at the conduction-band bottom), under the conditions of growth that favour the defect most, with chemical potentials, counted from the elements at 0 K, of −8.07 eV for Y and −5.07 eV for Sb, in equilibrium with O₂ gas at 1000 K and 1 bar, solid SrO from the Materials Project and solid SrY₂O₄ from the Materials Project. Under the conditions that favour it least, it costs 3.20 eV more. Where the energy is below zero, the defect would form until it had moved the Fermi level.", "At a charge of −1 the defect can capture an electron from the conduction-band bottom, which frees 4.28 eV. Its luminescence isn't settled, since its levels aren't, so these numbers are only for information. The atoms then move, by 2.6 amu^½ Å in mass-weighted distance, and give 1.01 eV to phonons, so the emission peaks at 3.27 eV. Of that relaxation, 0.37 eV is the correction for the cell's size, mostly for the ions' polarisation beyond it. The motion and its forces are only those within the cell. By the forces that set off that motion, the phonons' mean energy is 50 meV, and so the Huang–Rhys factor is 20. That makes the band 0.53 eV wide at half its height in the cold, and 0.61 eV at 300 K. The two states' parabolas cross 2.6 eV up, which is the classical barrier to capture without light. Any error in HSE06's gap passes into these energies.", "At a charge of 0 at least one starting structure didn't settle, or rearranged the whole cell, and is left out.", "These further numbers aren't settled. A state at a charge of +3 isn't counted, since some of the charge is in a band. If it is counted, then by r²SCAN's own states, at +4, +3, +2, +1, 0, −1 and −2, without the trapped one, (+3/0) lies 0.20 eV above the valence-band top. A carrier in a wide orbital is counted from its band edge there, and moves with it from r²SCAN to HSE06. The energy of so spread a hole depends on the cell. At its one k-point, the perfect crystal's highest filled level lies 0.03 eV below the valence-band top.", "The remaining notes are on the crystal's structure and ground state.", "Learned potentials relaxed some other structures of this formula and put them higher, and DFT didn't calculate them, so one may still be lower."], "on_the_method": {"known_error": "This sort of defect wasn't checked systematically, but donors' levels deeper than 0.1 eV were 0.4 eV from measured ones on average, and anion vacancies' 0.6 eV; formation energies were 0.5 eV off for Schottky and Frenkel pairs, nearly all in halides, and a like calculation of neutral oxygen vacancies was 0.8 eV off."}}, "run_times": {"this_property": ["Our DFT code, r²SCAN single point (20 atoms, 36 k-points): 12 s on 4 vCPUs (AMD EPYC).", "Our DFT code, HSE06 single point with band energies (20 atoms, 24 k-points, bands at 4 k-points): 97 s on 16 vCPUs (AMD EPYC).", "Our DFT code, r²SCAN single point with band energies (20 atoms, 64 k-points, bands at 4 k-points): 16 s on 4 vCPUs (AMD EPYC).", "Our DFT code, r²SCAN DFPT Γ-point phonons, permittivity and Born charges with their ground state (20 atoms, 36 k-points, further k-points of its own for the field's response): 40 s on 16 vCPUs (AMD EPYC).", "pydefect, finite-size charge corrections, 35 runs: 2 to 4 s each on 4 vCPUs, summing to 98 s.", "Its runs, timed or not, include those on the perfect crystal, and any on an element, but not those behind its hull of competing phases."]}}